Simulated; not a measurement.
{"formula": "TmCoGa5", "space_group": "P4/mmm", "property": "relaxed structure and formation energy", "method": {"name": "r²SCAN", "program": "our DFT code", "known_error": "On compounds of trivalent lanthanides with 4f in the core in our tests, it missed measured volumes by 1.5% and five formation enthalpies by 0.1 eV per atom on average. Its competing phases and elements may have used one too. Put on one zero, their energies agreed within 0.13 meV per atom in nine of ten, but about one magnetic run in fifty ended in another state."}, "notes": ["A learned potential took the relaxation's first steps, and DFT finished it. No distortion of lower symmetry was looked for, except any that an order of spins or orbitals brings, so the crystal may be unstable against one.", "The hull is built from a list of measured and predicted phases of these elements, in the same method. Most of those were relaxed by a learned potential and then loosely by DFT, which in a few left the potential's cell as it was.", "The states at the Fermi level are averaged over about 0.1 eV.", "A label such as Ga1 counts that element's sites, in the structure's order.", "Our list of phases has no other structure of this formula, so none was compared.", "Tm is calculated as trivalent, with its 4f electrons held in the core, so their moment and levels are left out. Its PAW file is pslibrary's, regenerated with an added f projector that was set by agreement with VASP.", "Holding 4f in the core leaves false steps in formation energy from one lanthanide to the next. The energy above the hull mostly cancels these steps. r²SCAN puts the magnetic metals Cr, Fe and Co too low in energy beside many of their compounds, so one that has been made can seem unstable, most of all where that element is among its competing phases. In our tests, the formation energies of CoSb, Co₂P, Zr₂Co, HfCo₂, FeGe, FeSi and Cr₃Si lay about 0.1 to 0.2 eV per atom above measured ones, but those of Pt's alloys with Cr or Fe (CrPt₃, FePt, FePt₃ and Fe₃Pt) lay about as far below. A frozen 4f shell overstates the lanthanides' contraction. In our r²SCAN tests against measured cells, insulators' volumes were typically 2% too large with Pr or Nd and 1 to 2% too small with Dy to Tm, against 0.5% too large with Y, La or Lu."], "values": {"formation_energy_eV_per_atom": -0.453, "energy_above_hull_meV_per_atom": 0, "band_gap_eV": 0.0, "states_at_fermi_level_per_eV_per_atom": 0.25, "unenhanced_sommerfeld_coefficient_mJ_per_K2_per_mol_of_atoms": 0.6, "density_g_per_cm3": 8.27, "volume_Å3_per_atom": 16.54, "magnetic_order_without_4f_moments": "none", "dimensions_of_bonding": 3, "is_polar": false, "nearest_neighbours_Å": {"Co–Ga": 2.44, "Ga–Ga": 2.55, "Tm–Ga": 2.94}, "neighbours": {"Tm": "12 Ga at 2.94 Å", "Co": "8 Ga at 2.44 Å [cube]", "Ga1": "8 Ga at 2.94 Å and 4 Tm at 2.94 Å [cuboctahedron]", "Ga2": "2 Co at 2.44 Å, 7 Ga (1 at 2.55 and 6 at 2.94 Å) and 2 Tm at 2.94 Å"}, "shortest_distances_of_other_pairs_Å": {"Tm–Co": 3.35}, "lowest_mixture_of_other_formulas": [{"formula": "Tm4Co3Ga16", "space_group": "P4/mmm", "share_of_atoms": 0.821, "formation_energy_eV_per_atom": -0.508, "structure_is_by_analogy": true}, {"formula": "CoGa3", "space_group": "P4_2/mnm", "share_of_atoms": 0.143, "formation_energy_eV_per_atom": -0.187, "structure_is_from": "the Materials Project"}, {"formula": "Ga", "share_of_atoms": 0.036}], "energy_above_that_mixture_meV_per_atom": -9}, "structure": {"cell": {"a": 4.158, "c": 6.7}, "sites": [["Tm", "1a", 0, 0, 0], ["Co", "1b", 0, 0, 0.5], ["Ga", "1c", 0.5, 0.5, 0], ["Ga", "4i", 0, 0.5, 0.3096]], "relaxed_in": "r²SCAN", "before_relaxation": {"source": "a calculated one from the Materials Project", "space_group": "P4/mmm", "cell": {"a": 4.152, "c": 6.712}, "sites": [["Tm", "1a", 0, 0, 0], ["Co", "1b", 0, 0, 0.5], ["Ga", "1c", 0.5, 0.5, 0], ["Ga", "4i", 0, 0.5, 0.3099]]}}, "notes_on_the_results": {"notes": ["The formation energy is relative to hcp Tm (taken without spin, though weak 5d moments would lower it by about 25 meV per atom), ferromagnetic fcc Co (lower in r²SCAN than its usual form) and α-Ga.", "The relaxed crystal is itself among the listed phases, one from the Materials Project, and the Materials Project or the COD lists a sample in its space group.", "No lower state came from starting with parallel or opposed spins."]}, "run_times": {"relaxation_and_ground_state": ["Our DFT code, r²SCAN single point, 10 runs: from 8 s (7 atoms, 294 k-points, light settings) to 30 s (14 atoms, 144 k-points, spin-polarised, light settings) on 4 vCPUs (AMD EPYC), summing to 2.7 min.", "Our DFT code, r²SCAN relaxation (7 atoms, 384 k-points, 4 steps): 13 s on 4 vCPUs (AMD EPYC).", "Our DFT code, r²SCAN single point with band energies (7 atoms, 384 k-points, bands at 186 k-points): 17 s on 4 vCPUs (AMD EPYC).", "Together these used 13 vCPU-minutes."]}}